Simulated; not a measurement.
{"series": "Hf0.5Zr0.5O2 with 1 Mg on cation sites and 1 anion vacancy, in a cell of 32 formula units, as a (111) film", "what_changes": "the strain", "about": "These values are gathered from the members' own records, and the series may have further members that aren't given here. A pair of members is compared in the methods that have both. The methods disagree on it if two put it in opposite orders, each by more than any stated margin, and it's otherwise too close to tell if one is within that margin. Signs are counted likewise. A percentage is null where the mean size is within the margin. Agreement between methods doesn't show that they're right.", "quantities": [{"quantity": "the monoclinic (P2₁/c) phase's energy over that of the polar phase in the film's named orientation, in meV per formula unit"}, {"quantity": "the tetragonal (P4₂/nmc) phase's energy over that of the polar phase in the film's named orientation, in meV per formula unit"}, {"quantity": "the best-oriented polar phase's energy over that of the polar phase in the film's named orientation, in meV per formula unit"}, {"quantity": "the polar phase's gap, in eV", "methods_and_checks": ["DFT, from structures that the learned potential PET-MAD proposed. Each semilocal functional has its own relaxations, and any other method is a single point on those of r²SCAN+rVV10. A film is a bulk cell, strained from its own composition's stress-free polar phase. The gap counts a defect's level. The nearest checks against measurements follow. The HSE06 gap, against a film of Hf0.5Zr0.5O2: 6% too high on 1 value (mark 10%). This met our marks."], "agreement": {"margin": 0.03, "all methods": {"on_each_pair's_order": {"agree": 3, "disagree": 0, "too_close_to_tell": 18}}, "r²SCAN against r²SCAN+rVV10": {"on_each_pair's_order": {"agree": 6, "disagree": 0, "too_close_to_tell": 15}, "mean_difference": 0.0686, "mean_absolute_difference_as_percent_of_the_mean_size": 1.7}, "PBEsol against r²SCAN+rVV10": {"on_each_pair's_order": {"agree": 5, "disagree": 0, "too_close_to_tell": 16}, "mean_difference": -0.43, "mean_absolute_difference_as_percent_of_the_mean_size": 10.5}, "LDA against r²SCAN+rVV10": {"on_each_pair's_order": {"agree": 3, "disagree": 0, "too_close_to_tell": 18}, "mean_difference": -0.449, "mean_absolute_difference_as_percent_of_the_mean_size": 10.9}, "HSE06 against r²SCAN+rVV10": {"on_each_pair's_order": {"agree": 6, "disagree": 0, "too_close_to_tell": 15}, "mean_difference": 1.15, "mean_absolute_difference_as_percent_of_the_mean_size": 28.1}}}, {"quantity": "the barrier to uniform reversal by the tetragonal structure, in meV per formula unit"}, {"quantity": "the barrier to uniform reversal across the cation planes, in meV per formula unit"}, {"quantity": "the barrier on the lowest free path found, in meV per formula unit"}, {"quantity": "the polarisation that reverses by the tetragonal structure, in μC/cm²", "methods_and_checks": ["DFT, from structures that the learned potential PET-MAD proposed. Each semilocal functional has its own relaxations, and any other method is a single point on those of r²SCAN+rVV10. A film is a bulk cell, strained from its own composition's stress-free polar phase. The nearest checks against measurements follow, for r²SCAN+rVV10. The polarisation by the tetragonal route, against spontaneous ones inferred from Y-doped HfO2 films: 12% off on 3 values (mark 20%). This met our marks. That polarisation, against √3 times the remanent one of (111) HfO2 films with Ce, Y or Zr: 2.1 times as large on 5 values (mark 20%); the changes are 46% off; 2 of 2 go the right way. This missed our marks. A remanent value counts only the part of a film that is polar and switches."], "agreement": {"margin": 0.3, "all methods": {"on_each_pair's_order": {"agree": 14, "disagree": 0, "too_close_to_tell": 1}}, "r²SCAN against r²SCAN+rVV10": {"on_each_pair's_order": {"agree": 15, "disagree": 0}, "mean_difference": -1.8, "mean_absolute_difference_as_percent_of_the_mean_size": 3.6}, "PBEsol against r²SCAN+rVV10": {"on_each_pair's_order": {"agree": 15, "disagree": 0}, "mean_difference": 0.633, "mean_absolute_difference_as_percent_of_the_mean_size": 1.3}, "LDA against r²SCAN+rVV10": {"on_each_pair's_order": {"agree": 14, "disagree": 0, "too_close_to_tell": 1}, "mean_difference": 2.38, "mean_absolute_difference_as_percent_of_the_mean_size": 4.8}}}, {"quantity": "the polarisation that reverses across the cation planes, in μC/cm²", "methods_and_checks": ["DFT, from structures that the learned potential PET-MAD proposed. Each semilocal functional has its own relaxations, and any other method is a single point on those of r²SCAN+rVV10. A film is a bulk cell, strained from its own composition's stress-free polar phase. The nearest checks against measurements follow, for r²SCAN+rVV10. The polarisation by the tetragonal route, against spontaneous ones inferred from Y-doped HfO2 films: 12% off on 3 values (mark 20%). This met our marks. That polarisation, against √3 times the remanent one of (111) HfO2 films with Ce, Y or Zr: 2.1 times as large on 5 values (mark 20%); the changes are 46% off; 2 of 2 go the right way. This missed our marks. A remanent value counts only the part of a film that is polar and switches."], "agreement": {"margin": 0.3, "all methods": {"on_each_pair's_order": {"agree": 19, "disagree": 0, "too_close_to_tell": 2}}, "r²SCAN against r²SCAN+rVV10": {"on_each_pair's_order": {"agree": 20, "disagree": 0, "too_close_to_tell": 1}, "mean_difference": 1.53, "mean_absolute_difference_as_percent_of_the_mean_size": 2.3}, "PBEsol against r²SCAN+rVV10": {"on_each_pair's_order": {"agree": 20, "disagree": 0, "too_close_to_tell": 1}, "mean_difference": -0.229, "mean_absolute_difference_as_percent_of_the_mean_size": 0.4}, "LDA against r²SCAN+rVV10": {"on_each_pair's_order": {"agree": 14, "disagree": 0, "too_close_to_tell": 1}, "mean_difference": -0.55, "mean_absolute_difference_as_percent_of_the_mean_size": 0.8}}}]}